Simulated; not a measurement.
{"formula": "Rb3Mn2Cl8", "space_group": "C2/m", "property": "relaxed structure and formation energy", "method": {"name": "r²SCAN+U+rVV10 (U = 1.7 eV on Mn)", "program": "dft", "known_error": "On oxides and halides with a U in our tests, it missed measured formation enthalpies by 0.03 eV per atom and volumes by 2% on average. Its competing phases and elements may have used any of our builds. Put on one zero, their energies agreed within 0.13 meV per atom in nine of ten, but about one magnetic run in fifty ended in another state."}, "notes": ["A learned potential took the relaxation's first steps, and DFT finished it. No distortion of lower symmetry was looked for, except any that an order of spins or orbitals brings, so the crystal may be unstable against one.", "The hull is built from a list of measured and predicted phases of these elements, in the same method. Most of those were relaxed by a learned potential and then loosely by DFT, which in a few left the potential's cell as it was.", "The energies of the metals with a U, and of O₂, F₂ and Cl₂, each have a shift that is fitted to measured formation enthalpies.", "The states at the Fermi level are averaged over about 0.1 eV.", "A label such as Rb1 counts that element's sites, in the structure's order.", "The formation energy is relative to bcc Rb, Mn's fitted energy and Cl₂'s fitted energy.", "r²SCAN+U+rVV10 can choose the wrong magnetic order, or give one to a crystal that really has none."], "caution": "Some of these results are doubtful; see the notes after them.", "values": {"formation_energy_eV_per_atom": -1.778, "energy_above_hull_meV_per_atom": 93, "band_gap_eV": 0.0, "states_at_fermi_level_per_eV_per_atom": 0.3, "unenhanced_sommerfeld_coefficient_mJ_per_K2_per_mol_of_atoms": 0.72, "density_g_per_cm3": 2.79, "volume_Å3_per_atom": 29.7, "magnetic_order": "antiferromagnetic", "kind_of_order_is_decided_in_this_method": false, "net_moment_μB_per_formula_unit": 0.0, "dimensions_of_bonding": 3, "is_polar": false, "nearest_neighbours_Å": {"Mn–Cl": 2.28, "Rb–Cl": 3.15}, "neighbours": {"Rb1": "10 Cl (2 at 3.40, 4 at 3.44 and 4 at 3.97 Å) [2 more Cl at 4.25 Å]", "Rb2": "10 Cl at 3.15 to 3.64 Å", "Mn": "4 Cl (2 at 2.28, 1 at 2.30 and 1 at 2.32 Å) [MnCl₄ tetrahedron, angles 102 to 113°]", "Cl1": "1 Mn at 2.32 Å and 4 Rb (1 at 3.38, 1 at 3.40 and 2 at 3.46 Å)", "Cl2": "1 Mn at 2.30 Å and 3 Rb (1 at 3.15 and 2 at 3.97 Å)", "Cl3": "1 Mn at 2.28 Å and 4 Rb at 3.36 to 3.64 Å"}, "lowest_mixture_of_other_formulas": [{"formula": "Rb3Mn2Cl7", "space_group": "I4/mmm", "share_of_atoms": 0.462, "formation_energy_eV_per_atom": -1.992, "structure_is_from": "the Materials Project"}, {"formula": "Rb4Mn3Cl12", "space_group": "Cmmm", "share_of_atoms": 0.365, "formation_energy_eV_per_atom": -1.812, "structure_is_from": "our own calculations"}, {"formula": "Rb2MnCl6", "space_group": "Fm-3m", "share_of_atoms": 0.173, "formation_energy_eV_per_atom": -1.671, "structure_is_from": "the Materials Project"}], "energy_above_that_mixture_meV_per_atom": 93}, "structure": {"cell": {"a": 12.603, "b": 6.747, "c": 9.991, "beta": 114.62}, "sites": [["Rb", "2a", 0, 0, 0], ["Rb", "4i", 0.21, 0, 0.6135], ["Mn", "4i", 0.3996, 0, 0.2138], ["Cl", "4i", 0.2576, 0, 0.3045], ["Cl", "4i", 0.3228, 0, 0.9604], ["Cl", "8j", 0.0199, 0.2371, 0.3143]], "relaxed_in": "r²SCAN+U+rVV10 (U = 1.7 eV on Mn)", "before_relaxation": {"source": "a calculated one from the Alexandria database", "space_group": "R-3m", "cell": {"a": 7.235, "c": 27.771}, "sites": [["Rb", "3a", 0, 0, 0], ["Rb", "6c", 0, 0, 0.2062], ["Mn", "6c", 0, 0, 0.4058], ["Cl", "6c", 0, 0, 0.3236], ["Cl", "18h", 0.1637, 0.8363, 0.1023]]}}, "notes_on_the_results": {"notes": ["The crystal's relaxation began in space group R-3m with 13 atoms in the primitive cell, and didn't keep that symmetry.", "Another structure of this formula, one from Alexandria in space group R-3m, lies 1 meV per atom above the crystal, which counts as a tie, and has nearly the same volume.", "The magnetic order is undecided, since the lowest states are too close to rank with confidence.", "The pattern of the opposed spins is in doubt, since the order that was lowest in rougher runs seems to lack a change of structure by which the ground state gained.", "Occupations of the d shells' natural orbitals, out of 1 for each spin, with U = 1.7 eV on Mn: Mn, majority 1.00 × 2, 0.99, 0.98, 0.85 and minority 0.11, 0.10 × 2, 0.05 × 2.", "The electrons with a U may settle in several states, and this is the lowest that a search found in this cell.", "Its Fermi level lies about 0.3 eV below a gap of about 4.0 eV, with 1 hole between them for every 13 atoms.", "The crystal comes out as a metal with its U, which suits insulators: a U favours moments, and an order of charges or orbitals that would open a gap can be missed."]}, "run_times": {"relaxation_and_ground_state": ["The learned potential PET-OMat, first guess at the structure, which DFT may not use (13 atoms): 10 s on 4 vCPUs (AMD EPYC).", "r²SCAN+U+rVV10 single point, 14 runs (spin-polarised): from 8 s (13 atoms, 25 k-points) to 74 s (13 atoms, 256 k-points) on 4 vCPUs, summing to 7.0 min.", "r²SCAN+U+rVV10 single point, 14 runs (spin-polarised): from 9 s (13 atoms, 256 k-points, light settings) to 4.9 min (26 atoms, 128 k-points) on 16 vCPUs, summing to 14 min.", "r²SCAN+U+rVV10 single point, 2 runs (26 atoms, spin-polarised): 3 s (64 k-points, light settings) and 3 s (128 k-points) on one H100 GPU.", "r²SCAN+U+rVV10 search for the lowest filling of the orbitals, 3 runs (spin-polarised, light settings): from 50 s (13 atoms, 2×2×2 k-mesh) to 2.7 min (26 atoms, 9 k-points) on 4 vCPUs (Intel Xeon), summing to 5.0 min.", "r²SCAN+U+rVV10 relaxation (13 atoms, 108 k-points, spin-polarised, 6 steps): 67 s on 4 vCPUs (Intel Xeon 6975P-C).", "r²SCAN+U+rVV10 relaxation (26 atoms, 48 k-points, spin-polarised, 7 steps): 54 s on 16 vCPUs (AMD EPYC).", "r²SCAN+U+rVV10 relaxation (13 atoms, 98 k-points, spin-polarised, 7 steps): 6 s on one H100 GPU.", "r²SCAN+U+rVV10 single point with band energies (13 atoms, 240 k-points, bands at 172 k-points, spin-polarised): 6 s on one H100 GPU.", "Together these used 4.8 vCPU-hours and 18 s of an H100."]}}